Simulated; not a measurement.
{"formula": "Mn2(SO4)3", "space_group": "R-3", "property": "refractive index and optical absorption", "method": {"name": "r²SCAN+U by independent particles, moved to HSE06's gap, without excitons, local fields, phonons or spin–orbit coupling", "program": "dft", "known_error": "We have no test on magnets, and in our tests on 54 other crystals with direct gaps over 1.2 eV, it missed the refractive index measured below the gap by 3% on average."}, "notes": ["In a magnet one shift for all transitions is crude, and those within an ion's own shell, which colour many such crystals, are missing.", "The onsets share the error of HSE06's gap. In our tests on 44 magnetic insulators of 3d metals, HSE06 missed the measured gap, mostly an edge of absorption, by 0.7 eV on average, and was usually too wide.", "Coordinates of k are in the reciprocal axes of the conventional cell.", "The remaining notes are on the crystal's structure and ground state.", "In our tests on oxides of divalent Mn or Ni, the gap in r²SCAN with a U was mostly too narrow, by up to 1.8 eV.", "r²SCAN+U can choose the wrong magnetic order, or give one to a crystal that really has none."], "caution": "The crystal's structure or ground state is in some doubt; see the notes after the results.", "values": {"refractive_index_at_long_wavelengths": 2.14, "electronic_permittivity": 4.56, "refractive_index_at_589_nm": 1.53, "refractive_index_at_589_nm_by_polarisation": {"across c": 1.64, "along c": 1.26}, "birefringence_at_long_wavelengths": 0.102, "birefringence_at_589_nm": 0.38, "abbe_number": null, "onset_of_direct_absorption_at_1_per_μm_eV": 1.69, "onset_above_band_gap_eV": 0.01, "onset_of_direct_absorption_at_10_per_μm_eV": 1.69, "direct_absorption_at_589_nm_per_μm": 0, "efficiency_of_an_ideal_solar_cell_0.5_μm_thick_by_direct_absorption_percent": 15.7}, "structure": {"cell": {"a": 8.08, "c": 23.14}, "sites": [["Mn", "6c", 0, 0, 0.1441], ["Mn", "6c", 0, 0, 0.3409], ["S", "18f", 0.0157, 0.303, 0.2535], ["O", "18f", 0.0481, 0.2323, 0.1995], ["O", "18f", 0.052, 0.8255, 0.0853], ["O", "18f", 0.0848, 0.8605, 0.7036], ["O", "18f", 0.0971, 0.8745, 0.3899]], "relaxed_in": "r²SCAN+U (U = 1.7 eV on Mn)", "starting_structure": "a calculated one from the Alexandria database"}, "ground_state": {"method": "r²SCAN+U", "program": "dft", "energy_above_hull_meV_per_atom": 14, "magnetic_order": "antiferromagnetic"}, "notes_on_the_results": {"notes": ["Every transition is moved up by 0.78 eV, which makes the least direct gap 1.69 eV, as in HSE06. That is also its band gap, to within 0.02 eV.", "The transition across r²SCAN+U's least direct gap, at a point near k = (0.17, 0.33, 0.67), is weak: its Kane energy 2|p|²/m is 0.07 eV, as a mean over polarisations (0.09 across c and 0.05 along c). No transition at that point up to 3.0 eV higher has a mean Kane energy of 1 eV. But absorption is strong just above that gap, so the transition across the least direct gap doesn't describe the edge.", "Up to 9 eV, the mean ε₂, smoothed by 0.1 eV, has 7 peaks, of which the lowest in energy and the most prominent are 9.0 at 1.8 eV, 5.0 at 2.7 eV, 2.3 at 4.6 eV and 2.1 at 5.3 eV.", "The mean index rises by 2.0603 from 656 to 486 nm, for an Abbe number of 0.3, which doesn't count, since the crystal absorbs at or near those wavelengths.", "Sunlight (AM1.5G) offers 23.2 mA/cm² above the band gap of 1.68 eV, of which a film 500 nm thick on a mirror, with no reflection at its front, absorbs 12.5. With only the radiative loss of a perfect absorber with that gap, a film's efficiency would be 15.7%.", "The remaining notes are on the crystal's structure and ground state.", "The crystal lies 14 meV per atom above another structure of this formula, one from the Materials Project in space group P2_1/c."]}, "run_times": {"this_property": ["HSE06 single point with band energies (34 atoms, 16 k-points, bands at 4 k-points, spin-polarised): 1.9 min on 16 vCPUs (AMD EPYC).", "r²SCAN+U single point with independent-particle optics (34 atoms, 98 k-points, 236 bands, k·p interpolation between the k-points, spin-polarised): 1.8 min on 16 vCPUs (AMD EPYC).", "r²SCAN+U single point with independent-particle optics (34 atoms, 98 k-points, 1 k-point for the optics, 63 empty bands, spin-polarised): 96 s on 16 vCPUs (AMD EPYC).", "Together these used 85 vCPU-minutes."]}}